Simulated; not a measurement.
{"formula": "ScTi2Zn3", "space_group": "P4/mmm", "property": "electric field gradients and quadrupole couplings", "method": {"name": "r²SCAN", "program": "dft", "known_error": "In our tests on 74 crystals, none a known magnet or with a U, 83 quadrupole couplings lay typically 10% from the measured ones, but small ones can be far off, and in four salts with nearly degenerate d orbitals Fe's Mössbauer splittings were mostly 1.6 to 3 times too large."}, "notes": ["The gradients are for atoms at rest. Vzz is the tensor's principal value of largest size. A coupling is the size of eQVzz/h, for the isotope's tabulated quadrupole moment Q (Stone, IAEA, INDC(NDS)-0833, 2021). A site's number counts its element's sites in the structure's order.", "The gradients are those of the magnetic state, whose order, uneven filling of the orbitals or slight distortion can give a site a gradient or an asymmetry that the structure's symmetry forbids. Where it makes a site's atoms differ, the largest is given. An NQR line leaves out the hyperfine field of that order, which would split it.", "The remaining notes are on the crystal's structure and ground state.", "r²SCAN can give a metal moments that are too large, or that the real one lacks, and can choose the wrong order."], "caution": "Some of these results are doubtful; see the notes after them.", "values": {"sites": {"Sc": {"Vzz_1e21_V_per_m2": -1.28, "asymmetry": 0.37, "Vzz_axis": "along c", "isotope": "45Sc", "quadrupole_coupling_size_MHz": 6.78, "highest_NQR_line_MHz": 1.43}, "Ti": {"Vzz_1e21_V_per_m2": -0.57, "asymmetry": 0.14, "isotope": "49Ti", "quadrupole_coupling_size_MHz": 3.42, "highest_NQR_line_MHz": 0.73}, "Zn1": {"Vzz_1e21_V_per_m2": -0.46, "asymmetry": 0.28, "isotope": "67Zn", "quadrupole_coupling_size_MHz": 1.37, "highest_NQR_line_MHz": 0.405}, "Zn2": {"Vzz_1e21_V_per_m2": -0.32, "asymmetry": 0.37, "isotope": "67Zn", "quadrupole_coupling_size_MHz": 0.957, "highest_NQR_line_MHz": 0.28}}}, "structure": {"cell": {"a": 3.223, "c": 9.448}, "sites": [["Sc", "1a", 0, 0, 0], ["Ti", "2g", 0, 0, 0.3422], ["Zn", "1d", 0.5, 0.5, 0.5], ["Zn", "2h", 0.5, 0.5, 0.1827]], "relaxed_in": "r²SCAN", "starting_structure": "a calculated one from the Alexandria database"}, "ground_state": {"method": "r²SCAN", "program": "dft", "energy_above_hull_meV_per_atom": 30, "magnetic_order": "antiferromagnetic"}, "notes_on_the_results": {"notes": ["At Ti, Zn1 and Zn2, a coarser mesh of k-points may change the gradient by up to a quarter, or by 0.04 × 10²¹ V/m² where it is small.", "The remaining notes are on the crystal's structure and ground state.", "In its magnetic order, a distortion strains the crystal by up to 0.8%, which is averaged out in the structure that is given."]}, "run_times": {"this_property": ["r²SCAN single point with electric field gradients, 2 runs (12 atoms, spin-polarised): 21 s (468 k-points) and 46 s (980 k-points) on 16 vCPUs (AMD EPYC)."]}}